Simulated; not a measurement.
{"material": "amorphous Be₀.₆Sr₀.₄O₁ on monolayer MoTe₂", "family": "amorphous insulators on monolayer channels", "design": {"channel": "MoTe2", "host": "Be", "guest": "Sr", "share": 0.4, "nitrogen": 0}, "what": "one periodic stack of amorphous Be₀.₆Sr₀.₄O₁ and monolayer MoTe₂, with two interfaces", "formula": "Be51Mo12Sr34H8O89Te24", "method": "A stack is periodic, with one perfect trigonal prismatic sheet of 12 formula units between the two faces of a film of the insulator. The film was melted and quenched alone by the learned potential PET-MAD, with every mass set to 25 u, and four hydrogens on each face, which extra anions balance (two H₂O in an oxide). Restraints kept it within 21 Å, the anions apart, and each hydrogen on an anion near its face. That potential, with D3's dispersion, laid the sheet on the film and set the stack's height. Then r²SCAN+rVV10 relaxed its atoms for up to about eight steps at Γ, and r²SCAN at one other k-point lined up the sheet and the film's middle by the potentials at their atoms. The insulator's edges are medians over 6 cells of the glass alone, which PET-MAD quenched and r²SCAN relaxed. They are from PBE0 with 1/ε∞ of exact exchange, in one snapshot of PET-MAD's zero-point and 300 K vibrations. The sheet is cut from the 2H crystal, as r²SCAN+rVV10 relaxes that. Its edges are the free sheet's in HSE06, each moved as spin–orbit coupling moves r²SCAN's. The code is our DFT code, but for the crystal, the spin–orbit shifts and the glass's ε∞, which are VASP's.", "check_against_measurements": {"summary": "This method failed its check, against 20 barriers for holes by photoemission on MoS₂ and WS₂ of one or more layers. A change of insulator was 1.31 eV off (root mean square), where 0.5 was allowed and predicting no change gives 1.28. The values were 1.0 eV off, and the worst, one each of TiO₂ and ZnO, 2.5 eV. Three changes of channel on silica were 0.95 eV off, against 0.57. Six conduction edges by internal photoemission were from 0.4 eV too low to 1.4 eV too high. These figures are from before hydrogen was tethered to the anions in the melt. The channel's gap, which the barrier for electrons subtracts, is unchecked, as are the density, the permittivity and the bonds.", "properties": {}}, "caveats": ["The barriers rest on the dipoles of the film's faces, which the potential and the assumed amount of hydrogen set, and the standard errors leave that out. The potential feels no long-range field, and nothing keeps a film unpolarised. So a stack's barriers are for the film's middle, between faces whose own can differ by 2 eV. An insulator that is grown on a sheet may meet it quite differently, and its screening of the sheet's gap isn't included.", "A stack has a gap if r²SCAN gives it over 0.3 eV at its one k-point. The others are averaged in, and the mean is unsound if they are the majority.", "By our own rule, a cell is partly crystallised if its cations' strongest Bragg peak is over half a perfect crystal's. Glassy ones have 0.15 to 0.4 of it, and some lie between.", "The hybrid's gaps of these glasses can miss those of real films by about 2 eV either way. Silica's is 9.9 eV against a measured 8.9 (Afanas'ev and Stesmans, 2000).", "The quick quench leaves defects in some films, such as molecules of water, or silicon with under four anions."], "this_stack": {"electron_barrier_ev": 3.313, "hole_barrier_ev": 1.518, "r2scan_gap_at_one_k_point_ev": 1.079}, "mean_of_all_stacks": {"electron_barrier_ev": 3.3, "hole_barrier_ev": 1.53, "percent_with_a_gap": 100.0}, "partly_crystallised": false, "strongest_bragg_peak_of_the_cations": 0.128, "closest_pair_across_without_hydrogen": {"atoms": "Te–O", "angstrom": 3.09}, "hydrogens_on_no_anion": 0, "oxygens_with_two_or_more_hydrogens": 0, "quench_ps": 15.6, "structure_from_learned_potential": {"lattice_angstrom": [[12.271, 0.0, 0.0], [-6.135, 10.627, 0.0], [0.0, 0.0, 26.497]], "sites_fractional": [["Mo", 0.186, 0.6833, 0.0618], ["Te", 0.8555, 0.3523, 0.9952], ["Te", 0.8551, 0.3522, 0.1311], ["Mo", 0.3567, 0.0191, 0.062], ["Te", 0.0193, 0.6842, 0.9947], ["Te", 0.0206, 0.684, 0.1303], ["Mo", 0.1875, 0.1848, 0.0635], ["Te", 0.8535, 0.8501, 0.9945], ["Te", 0.8532, 0.851, 0.1306], ["Mo", 0.3519, 0.5164, 0.0627], ["Te", 0.0224, 0.1848, 0.9955], ["Te", 0.0206, 0.184, 0.1307], ["Mo", 0.52, 0.8519, 0.0625], ["Te", 0.1872, 0.5176, 0.9944], ["Te", 0.187, 0.5181, 0.1305], ["Mo", 0.5213, 0.3501, 0.0633], ["Te", 0.1864, 0.0158, 0.9965], ["Te", 0.1883, 0.0174, 0.1303], ["Mo", 0.688, 0.6839, 0.0626], ["Te", 0.3542, 0.3499, 0.9953], ["Te", 0.3537, 0.3507, 0.1306], ["Mo", 0.8551, 0.018, 0.0623], ["Te", 0.5199, 0.6838, 0.9955], ["Te", 0.5198, 0.6831, 0.1294], ["Mo", 0.6887, 0.1864, 0.063], ["Te", 0.3543, 0.851, 0.9937], ["Te", 0.3501, 0.8503, 0.1288], ["Mo", 0.854, 0.5182, 0.063], ["Te", 0.5234, 0.1855, 0.9947], ["Te", 0.521, 0.1831, 0.131], ["Mo", 0.0187, 0.8498, 0.0634], ["Te", 0.6866, 0.516, 0.9949], ["Te", 0.6876, 0.5178, 0.1307], ["Mo", 0.0218, 0.3517, 0.063], ["Te", 0.6869, 0.0187, 0.9953], ["Te", 0.6902, 0.0199, 0.1293], ["Be", 0.0077, 0.2299, 0.5822], ["Sr", 0.7478, 0.0901, 0.6269], ["O", 0.103, 0.4909, 0.4492], ["Be", 0.3835, 0.9964, 0.8553], ["O", 0.6781, 0.1435, 0.7177], ["Sr", 0.8814, 0.3625, 0.6864], ["O", 0.8806, 0.1767, 0.8895], ["O", 0.2419, 0.7227, 0.7476], ["O", 0.5788, 0.6672, 0.5831], ["O", 0.8981, 0.1059, 0.563], ["Be", 0.1948, 0.1995, 0.5803], ["O", 0.6793, 0.4598, 0.2727], ["Be", 0.345, 0.4382, 0.3341], ["O", 0.6043, 0.8115, 0.6633], ["Sr", 0.4646, 0.949, 0.7418], ["O", 0.3427, 0.4933, 0.3943], ["O", 0.3788, 0.8798, 0.3215], ["O", 0.1386, 0.759, 0.3332], ["Be", 0.0181, 0.4293, 0.5047], ["O", 0.6385, 0.3148, 0.8391], ["Be", 0.4761, 0.8643, 0.3504], ["O", 0.4529, 0.1302, 0.6082], ["O", 0.6875, 0.4619, 0.4057], ["O", 0.1319, 0.0258, 0.4832], ["Be", 0.1506, 0.9292, 0.7905], ["O", 0.6136, 0.8734, 0.7872], ["O", 0.4932, 0.5257, 0.3263], ["O", 0.4711, 0.8164, 0.4052], ["Be", 0.2479, 0.7078, 0.6878], ["Sr", 0.1879, 0.8659, 0.4828], ["O", 0.0289, 0.4074, 0.2928], ["Be", 0.31, 0.3318, 0.4059], ["Be", 0.6137, 0.829, 0.382], ["Be", 0.4651, 0.2634, 0.5874], ["Sr", 0.823, 0.379, 0.2911], ["Be", 0.4864, 0.5774, 0.3796], ["Be", 0.5008, 0.2228, 0.8519], ["Be", 0.6769, 0.2114, 0.381], ["Be", 0.4838, 0.0102, 0.4465], ["O", 0.8951, 0.5686, 0.3582], ["O", 0.9872, 0.2764, 0.6354], ["O", 0.4449, 0.3564, 0.4246], ["Be", 0.7117, 0.6489, 0.812], ["Be", 0.0075, 0.4864, 0.8771], ["Be", 0.1731, 0.2812, 0.3155], ["O", 0.6677, 0.6371, 0.7508], ["O", 0.3672, 0.0182, 0.4354], ["O", 0.8843, 0.4169, 0.8427], ["Sr", 0.7646, 0.1536, 0.8054], ["Be", 0.6919, 0.0329, 0.4339], ["O", 0.6921, 0.9471, 0.8714], ["O", 0.5645, 0.2919, 0.5393], ["O", 0.7909, 0.7974, 0.8271], ["O", 0.5355, 0.3718, 0.6332], ["O", 0.3814, 0.1155, 0.2782], ["O", 0.7826, 0.5638, 0.8198], ["O", 0.7393, 0.9611, 0.4004], ["O", 0.5992, 0.8819, 0.5686], ["O", 0.6158, 0.2102, 0.3326], ["Be", 0.0302, 0.5636, 0.455], ["Sr", 0.9418, 0.9398, 0.5408], ["O", 0.3356, 0.2538, 0.5725], ["Sr", 0.6558, 0.5195, 0.561], ["Sr", 0.8536, 0.6647, 0.466], ["Be", 0.7338, 0.9012, 0.8219], ["Sr", 0.5653, 0.404, 0.776], ["Be", 0.0222, 0.266, 0.8796], ["O", 0.1937, 0.2562, 0.4431], ["Be", 0.4932, 0.8148, 0.4631], ["Sr", 0.2254, 0.4679, 0.6235], ["Be", 0.8661, 0.736, 0.6121], ["O", 0.619, 0.102, 0.4218], ["Sr", 0.2576, 0.6352, 0.3931], ["O", 0.6859, 0.3691, 0.7095], ["Be", 0.6379, 0.7048, 0.4595], ["O", 0.8987, 0.7216, 0.5552], ["O", 0.9997, 0.5457, 0.7567], ["Be", 0.5538, 0.8902, 0.8445], ["O", 0.0483, 0.9608, 0.8264], ["Sr", 0.486, 0.6873, 0.2667], ["O", 0.9556, 0.3182, 0.7673], ["Sr", 0.0844, 0.1562, 0.7698], ["O", 0.2438, 0.9274, 0.8366], ["O", 0.3563, 0.6424, 0.556], ["O", 0.4703, 0.9502, 0.834], ["O", 0.786, 0.8215, 0.4667], ["O", 0.0689, 0.6245, 0.8868], ["O", 0.7143, 0.3029, 0.6176], ["Sr", 0.265, 0.7218, 0.8467], ["Be", 0.815, 0.955, 0.4506], ["Sr", 0.9963, 0.277, 0.4093], ["Be", 0.624, 0.9897, 0.5271], ["O", 0.3817, 0.805, 0.6668], ["Be", 0.1817, 0.4104, 0.852], ["O", 0.8075, 0.3286, 0.395], ["O", 0.8956, 0.8629, 0.6361], ["O", 0.1175, 0.5029, 0.5479], ["Sr", 0.4739, 0.6467, 0.7875], ["O", 0.8214, 0.1806, 0.2776], ["O", 0.396, 0.2294, 0.8162], ["O", 0.8005, 0.61, 0.6404], ["O", 0.3958, 0.6011, 0.6948], ["Sr", 0.8577, 0.6229, 0.7289], ["Be", 0.7673, 0.4353, 0.8387], ["Sr", 0.2678, 0.4435, 0.4987], ["O", 0.0698, 0.688, 0.4264], ["O", 0.2454, 0.4193, 0.2929], ["Be", 0.8012, 0.4515, 0.3904], ["O", 0.4307, 0.1144, 0.8885], ["O", 0.5257, 0.7209, 0.4849], ["O", 0.1374, 0.5961, 0.6602], ["O", 0.6258, 0.5687, 0.475], ["Be", 0.2507, 0.7565, 0.3079], ["Sr", 0.7298, 0.6295, 0.3331], ["O", 0.9519, 0.0809, 0.4613], ["O", 0.4911, 0.9253, 0.4899], ["O", 0.1348, 0.2624, 0.8547], ["Sr", 0.5572, 0.0575, 0.2679], ["O", 0.263, 0.5161, 0.8178], ["O", 0.2571, 0.6357, 0.2993], ["Be", 0.5935, 0.1998, 0.5821], ["Sr", 0.5725, 0.5761, 0.6666], ["Be", 0.0958, 0.1197, 0.4612], ["Sr", 0.3079, 0.1558, 0.6661], ["O", 0.8663, 0.0117, 0.7979], ["Sr", 0.3647, 0.1911, 0.4874], ["O", 0.9592, 0.0734, 0.6853], ["O", 0.0605, 0.7844, 0.7688], ["O", 0.9358, 0.2831, 0.4975], ["Be", 0.0455, 0.2156, 0.6709], ["Be", 0.8861, 0.1372, 0.5065], ["Be", 0.5803, 0.4587, 0.4376], ["Be", 0.1039, 0.6896, 0.7568], ["Be", 0.6109, 0.2199, 0.7201], ["Be", 0.032, 0.6697, 0.368], ["Be", 0.5017, 0.7067, 0.5435], ["Be", 0.9488, 0.4284, 0.7907], ["O", 0.7441, 0.7822, 0.2709], ["Sr", 0.4993, 0.3166, 0.3313], ["Sr", 0.0041, 0.6026, 0.5862], ["O", 0.2243, 0.053, 0.753], ["O", 0.9276, 0.5054, 0.4955], ["Be", 0.171, 0.4909, 0.2902], ["O", 0.7407, 0.036, 0.4872], ["O", 0.5346, 0.8751, 0.2245], ["O", 0.0742, 0.4088, 0.886], ["O", 0.6076, 0.6986, 0.3953], ["Be", 0.2325, 0.6417, 0.5486], ["O", 0.1443, 0.2854, 0.5635], ["O", 0.2829, 0.2845, 0.3473], ["Be", 0.9934, 0.0033, 0.6447], ["O", 0.1124, 0.077, 0.6118], ["Be", 0.9634, 0.2612, 0.2899], ["Be", 0.4574, 0.7364, 0.674], ["Be", 0.3599, 0.1376, 0.7712], ["Sr", 0.2294, 0.1168, 0.8751], ["Sr", 0.4115, 0.912, 0.5859], ["Sr", 0.1722, 0.4795, 0.7378], ["O", 0.5867, 0.8621, 0.326], ["Sr", 0.9757, 0.7393, 0.8575], ["Sr", 0.2759, 0.9869, 0.3521], ["Sr", 0.813, 0.9956, 0.3076], ["Sr", 0.7372, 0.2804, 0.493], ["Be", 0.6492, 0.3577, 0.6513], ["O", 0.6293, 0.1054, 0.5562], ["Be", 0.6131, 0.7962, 0.606], ["O", 0.4678, 0.7526, 0.8694], ["O", 0.1757, 0.2971, 0.6942], ["O", 0.5743, 0.566, 0.8405], ["O", 0.0305, 0.1971, 0.3178], ["O", 0.2089, 0.7533, 0.5493], ["Sr", 0.7781, 0.8766, 0.72], ["O", 0.4701, 0.1608, 0.7355], ["Be", 0.9137, 0.9261, 0.8202], ["H", 0.777, 0.7824, 0.2379], ["H", 0.6557, 0.4735, 0.2397], ["H", 0.3323, 0.1165, 0.25], ["H", 0.5081, 0.8652, 0.19], ["H", 0.5773, 0.5457, 0.8751], ["H", 0.8535, 0.2285, 0.9065], ["H", 0.5144, 0.7267, 0.8904], ["H", 0.757, 0.0224, 0.888]]}, "structure_after_r2scan": {"lattice_angstrom": [[12.271, 0.0, 0.0], [-6.135, 10.627, 0.0], [0.0, 0.0, 26.497]], "sites_fractional": [["Mo", 0.2399, 0.7564, 0.0627], ["Te", 0.9068, 0.4174, 0.9945], ["Te", 0.9076, 0.4191, 0.1327], ["Mo", 0.4144, 0.0841, 0.0636], ["Te", 0.0733, 0.7537, 0.9944], ["Te", 0.0734, 0.75, 0.1325], ["Mo", 0.2399, 0.2568, 0.0651], ["Te", 0.9082, 0.9196, 0.9946], ["Te", 0.9046, 0.9172, 0.1334], ["Mo", 0.4085, 0.5811, 0.0623], ["Te", 0.0736, 0.2501, 0.9961], ["Te", 0.0727, 0.252, 0.1336], ["Mo", 0.5657, 0.9102, 0.0635], ["Te", 0.2382, 0.5841, 0.9958], ["Te", 0.2404, 0.5851, 0.1291], ["Mo", 0.5678, 0.4116, 0.0636], ["Te", 0.2403, 0.0838, 0.0008], ["Te", 0.2416, 0.0847, 0.1304], ["Mo", 0.7419, 0.7556, 0.0629], ["Te", 0.405, 0.4145, 0.9941], ["Te", 0.4074, 0.4188, 0.1329], ["Mo", 0.9116, 0.0844, 0.0644], ["Te", 0.5734, 0.7495, 0.9945], ["Te", 0.5718, 0.7448, 0.1299], ["Mo", 0.7401, 0.258, 0.064], ["Te", 0.4072, 0.9181, 0.9932], ["Te", 0.405, 0.9165, 0.1321], ["Mo", 0.9129, 0.5846, 0.063], ["Te", 0.5738, 0.2506, 0.9937], ["Te", 0.5738, 0.2512, 0.133], ["Mo", 0.0668, 0.9125, 0.0653], ["Te", 0.7402, 0.5833, 0.9968], ["Te", 0.7411, 0.584, 0.1289], ["Mo", 0.0687, 0.4134, 0.0636], ["Te", 0.738, 0.0834, 0.999], ["Te", 0.7395, 0.0858, 0.129], ["Be", 0.9963, 0.2145, 0.5822], ["Sr", 0.7349, 0.08, 0.6242], ["O", 0.0866, 0.4773, 0.4477], ["Be", 0.378, 0.9842, 0.8587], ["O", 0.6694, 0.1272, 0.7187], ["Sr", 0.8713, 0.3448, 0.6886], ["O", 0.8788, 0.1661, 0.8907], ["O", 0.2358, 0.7083, 0.7489], ["O", 0.5662, 0.6538, 0.5812], ["O", 0.886, 0.0949, 0.5611], ["Be", 0.1831, 0.1834, 0.5805], ["O", 0.666, 0.4492, 0.2709], ["Be", 0.3278, 0.4259, 0.3296], ["O", 0.5922, 0.7927, 0.6629], ["Sr", 0.4546, 0.9325, 0.7431], ["O", 0.3232, 0.4791, 0.3901], ["O", 0.3712, 0.8691, 0.3168], ["O", 0.1309, 0.7449, 0.3335], ["Be", 0.0001, 0.4139, 0.5029], ["O", 0.635, 0.2999, 0.8417], ["Be", 0.4617, 0.8458, 0.3486], ["O", 0.4439, 0.1167, 0.608], ["O", 0.6703, 0.4483, 0.4031], ["O", 0.1198, 0.0138, 0.4825], ["Be", 0.1434, 0.9148, 0.7932], ["O", 0.606, 0.8595, 0.7899], ["O", 0.4766, 0.5166, 0.3224], ["O", 0.4497, 0.8022, 0.4047], ["Be", 0.2386, 0.6922, 0.6887], ["Sr", 0.1798, 0.8557, 0.4851], ["O", 0.018, 0.3993, 0.2968], ["Be", 0.2932, 0.3195, 0.4023], ["Be", 0.6037, 0.8112, 0.3807], ["Be", 0.4544, 0.2504, 0.5873], ["Sr", 0.812, 0.3735, 0.2925], ["Be", 0.4684, 0.5634, 0.3767], ["Be", 0.497, 0.2085, 0.8549], ["Be", 0.6603, 0.1974, 0.379], ["Be", 0.4715, 0.9963, 0.4458], ["O", 0.8833, 0.5626, 0.3595], ["O", 0.9777, 0.2593, 0.6362], ["O", 0.429, 0.3473, 0.4221], ["Be", 0.7028, 0.6339, 0.8128], ["Be", 0.0033, 0.4766, 0.8827], ["Be", 0.1571, 0.2664, 0.3101], ["O", 0.6611, 0.6248, 0.7514], ["O", 0.356, 0.008, 0.4355], ["O", 0.8828, 0.4104, 0.847], ["Sr", 0.7542, 0.1364, 0.807], ["Be", 0.6781, 0.0177, 0.4316], ["O", 0.6835, 0.9304, 0.8752], ["O", 0.5523, 0.28, 0.5389], ["O", 0.782, 0.781, 0.8302], ["O", 0.526, 0.3591, 0.6338], ["O", 0.3622, 0.1055, 0.2754], ["O", 0.7738, 0.5485, 0.82], ["O", 0.7236, 0.9441, 0.3982], ["O", 0.5977, 0.8839, 0.5715], ["O", 0.594, 0.1949, 0.3315], ["Be", 0.0165, 0.5526, 0.4543], ["Sr", 0.9278, 0.927, 0.5403], ["O", 0.3237, 0.237, 0.5732], ["Sr", 0.6486, 0.5055, 0.5608], ["Sr", 0.8418, 0.6535, 0.4649], ["Be", 0.7255, 0.8847, 0.825], ["Sr", 0.5594, 0.3879, 0.7773], ["Be", 0.0199, 0.2575, 0.8811], ["O", 0.1777, 0.2404, 0.4396], ["Be", 0.4758, 0.7989, 0.4625], ["Sr", 0.213, 0.4509, 0.6237], ["Be", 0.8571, 0.7222, 0.6119], ["O", 0.6057, 0.0877, 0.4197], ["Sr", 0.2369, 0.6198, 0.3904], ["O", 0.6773, 0.3537, 0.7099], ["Be", 0.6233, 0.6885, 0.4589], ["O", 0.8886, 0.7096, 0.5547], ["O", 0.9932, 0.5321, 0.7598], ["Be", 0.5456, 0.8755, 0.8465], ["O", 0.0394, 0.9436, 0.8285], ["Sr", 0.4751, 0.6789, 0.2615], ["O", 0.9462, 0.3031, 0.7705], ["Sr", 0.0729, 0.1399, 0.7712], ["O", 0.2384, 0.915, 0.8397], ["O", 0.3389, 0.6159, 0.5545], ["O", 0.4651, 0.9391, 0.8363], ["O", 0.7717, 0.807, 0.4655], ["O", 0.0627, 0.6146, 0.8956], ["O", 0.7046, 0.2897, 0.6176], ["Sr", 0.2555, 0.708, 0.8487], ["Be", 0.8006, 0.9404, 0.4487], ["Sr", 0.9815, 0.2616, 0.4052], ["Be", 0.6143, 0.9793, 0.526], ["O", 0.3711, 0.7906, 0.6669], ["Be", 0.1788, 0.4007, 0.854], ["O", 0.7909, 0.3171, 0.3916], ["O", 0.8839, 0.8471, 0.6369], ["O", 0.0993, 0.4841, 0.5471], ["Sr", 0.4663, 0.6327, 0.7875], ["O", 0.8093, 0.1803, 0.2741], ["O", 0.3936, 0.2133, 0.8183], ["O", 0.7931, 0.5955, 0.6403], ["O", 0.3838, 0.5859, 0.695], ["Sr", 0.8518, 0.6118, 0.7291], ["Be", 0.7621, 0.4226, 0.8406], ["Sr", 0.2407, 0.422, 0.4959], ["O", 0.0597, 0.6794, 0.4269], ["O", 0.2301, 0.4049, 0.2869], ["Be", 0.7867, 0.4416, 0.3894], ["O", 0.4267, 0.102, 0.8928], ["O", 0.5108, 0.7053, 0.484], ["O", 0.1263, 0.58, 0.6619], ["O", 0.6135, 0.5538, 0.4753], ["Be", 0.2412, 0.7452, 0.3053], ["Sr", 0.715, 0.6195, 0.3324], ["O", 0.9378, 0.0658, 0.4594], ["O", 0.4785, 0.9116, 0.4898], ["O", 0.1315, 0.2525, 0.856], ["Sr", 0.5365, 0.0545, 0.2647], ["O", 0.2575, 0.5057, 0.8193], ["O", 0.2478, 0.6257, 0.2943], ["Be", 0.5839, 0.1888, 0.5808], ["Sr", 0.5661, 0.5663, 0.6664], ["Be", 0.081, 0.1044, 0.4591], ["Sr", 0.2993, 0.1413, 0.6667], ["O", 0.8571, 0.9955, 0.8009], ["Sr", 0.3515, 0.1826, 0.4859], ["O", 0.9515, 0.0577, 0.6874], ["O", 0.0562, 0.7706, 0.7712], ["O", 0.9207, 0.2688, 0.4939], ["Be", 0.0367, 0.1992, 0.6719], ["Be", 0.8723, 0.1236, 0.5041], ["Be", 0.5655, 0.4467, 0.4361], ["Be", 0.0978, 0.6751, 0.7584], ["Be", 0.6019, 0.2041, 0.72], ["Be", 0.0211, 0.6621, 0.3687], ["Be", 0.4801, 0.671, 0.5409], ["Be", 0.9431, 0.4154, 0.7942], ["O", 0.7284, 0.76, 0.2658], ["Sr", 0.4841, 0.308, 0.3285], ["Sr", 0.9911, 0.5869, 0.5868], ["O", 0.2162, 0.0396, 0.7562], ["O", 0.912, 0.4918, 0.4943], ["Be", 0.1592, 0.4799, 0.288], ["O", 0.7276, 0.0219, 0.4848], ["O", 0.5858, 0.8994, 0.2306], ["O", 0.0732, 0.4008, 0.8892], ["O", 0.5909, 0.6795, 0.3955], ["Be", 0.2171, 0.6215, 0.548], ["O", 0.1323, 0.2686, 0.5627], ["O", 0.2673, 0.2734, 0.3434], ["Be", 0.9829, 0.9869, 0.646], ["O", 0.1009, 0.0618, 0.6125], ["Be", 0.9499, 0.2526, 0.2887], ["Be", 0.4463, 0.7209, 0.6737], ["Be", 0.3535, 0.1231, 0.7724], ["Sr", 0.2228, 0.1029, 0.8745], ["Sr", 0.4026, 0.8992, 0.5859], ["Sr", 0.1638, 0.4645, 0.7395], ["O", 0.5676, 0.832, 0.3261], ["Sr", 0.9651, 0.7211, 0.8585], ["Sr", 0.2684, 0.9756, 0.3516], ["Sr", 0.7805, 0.9781, 0.2939], ["Sr", 0.7222, 0.268, 0.49], ["Be", 0.6406, 0.3449, 0.6516], ["O", 0.6207, 0.0986, 0.553], ["Be", 0.6003, 0.7844, 0.6042], ["O", 0.4577, 0.7375, 0.8711], ["O", 0.1663, 0.2824, 0.6959], ["O", 0.5648, 0.5502, 0.8409], ["O", 0.0146, 0.182, 0.3124], ["O", 0.1986, 0.7358, 0.5496], ["Sr", 0.7652, 0.8667, 0.7207], ["O", 0.4608, 0.1449, 0.7355], ["Be", 0.9048, 0.9099, 0.8227], ["H", 0.7641, 0.7551, 0.2341], ["H", 0.6457, 0.4745, 0.2396], ["H", 0.3072, 0.1056, 0.2495], ["H", 0.5967, 0.9145, 0.1949], ["H", 0.5677, 0.5295, 0.8756], ["H", 0.849, 0.2181, 0.9058], ["H", 0.5046, 0.7097, 0.891], ["H", 0.7492, 0.007, 0.8908]]}, "definitions": "The barrier for holes is the channel's valence edge less the insulator's, and that for electrons is the insulator's conduction edge less the channel's. By our own rule, the glass's valence edge passes over one filled level for every 20 anions, which in oxides usually puts it 0.2 to 0.7 eV under the highest, and with nitrogen can put it further. Its conduction edge passes over up to as many empty levels that are spread over fewer than ten atoms.", "run_times": ["r²SCAN and HSE06 on the channel in our DFT code, 2 runs (3 to 12 atoms): 17 to 235 s each on 16 vCPUs (AMD EPYC, Intel Xeon).", "melt, quench and vibrations of the glass with PET-MAD, 6 runs (126 atoms): 2,627 to 2,854 s each on 4 vCPUs (AMD EPYC).", "r²SCAN relaxation of the glass in our DFT code, 6 runs (126 atoms): 88 to 241 s each on 16 vCPUs (AMD EPYC).", "levels of the glass in our DFT code, once with HSE06 and twice with dielectric-dependent PBE0, 6 runs (126 atoms): 231 to 379 s each on 16 vCPUs (AMD EPYC).", "melt and quench of the film with PET-MAD, 16 runs (182 atoms): 2,975 to 3,681 s each on 4 vCPUs (AMD EPYC).", "relaxation of the sheet on the film with PET-MAD and D3, 16 runs (218 atoms): 754 to 1,053 s each on 4 vCPUs (AMD EPYC).", "r²SCAN+rVV10 relaxation of the stack in our DFT code, 16 runs (218 atoms): 121 to 629 s each on 16 vCPUs (AMD EPYC, Intel Xeon)."]}